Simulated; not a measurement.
{"step": "TiCp2* + H* → Ti(Cp)* + CpH*", "abbreviations": {"CpH": "cyclopentadiene, C5H6", "Cp": "cyclopentadienyl, C5H5"}, "face": "TiSi(210)", "about": "Part of a network of reactions for the thermal atomic layer deposition of TiSi on itself. The slab was cut from the crystal at rev-vdW-DF2's lattice (a = 6.520, b = 3.632, c = 4.994 Å), and is 8.2 Å thick, with its lowest 56% of atoms held and Si outermost. In rev-vdW-DF2 it had the lowest surface energy of 38 endings of 9 low-index faces that aren't polar, each in its smallest cell, at chemical potentials midway between those of the film's equilibria with its two neighbouring solids. In rev-vdW-DF2's tests of this slab with Cl, CO and an adatom, a finer k-mesh than the energies' moved an energy of adsorption by up to 0.005 eV (0.3%), a wider cell (where the site was the same) by 0.006 eV (0.4%), and more held layers by 0.03 eV (1.6%), where the percentages are of those energies' mean size.", "method": "Plane-wave PAW DFT in our DFT code. rev-vdW-DF2 made the structures and vibrations, from starts that learned potentials proposed, and r²SCAN+rVV10, optB88-vdW and RPBE are single points on those structures. optB88-vdW is close kin to rev-vdW-DF2, so their agreement shows little, and RPBE has no dispersion, so it binds large fragments too weakly. A star marks what is adsorbed. Each fragment is alone in its cell on a clean face, where a film that grows is crowded and rough. Energies are electronic, with no zero-point energy unless they say so. The slab is Ti64Si64, with its lowest 72 atoms held, in a cell of 1.95 nm² by 27.5 Å, with a dipole correction. Its k-mesh is 2×2 shifted for structures and 2×2 shifted for energies, which are extrapolated from a Gaussian smearing of 0.2 eV. Each energy had a search for lower electronic states. rev-vdW-DF2's also tested for a magnet, and the other methods have spin only where it found one. Wavenumbers are with the slab held still, so by the reduced mass the stretch of a bond to one of its atoms is too low, by up to about half where that atom is much the lighter. Reactants and products are each at their lowest found, and apart, from runs that aren't among those timed here. Atoms count as bonded within 1.22 times the sum of their covalent radii plus 0.1 Å, and hollows of different stacking aren't told apart.", "search": "The learned potential PET-MAD began 64 scans, and refined the lowest. Another learned potential climbed from 32 copies of the lowest tops. DFT tried 3 of the lowest paths, and a lower one may exist. Moves between sites and conformers are taken to be faster than the step. One calculator jumped between all these structures, which is the likely cause of any warning on its trajectory's energy.", "known_errors": ["Against 15 barriers of small molecules on Ru, Rh, Ir and NiAl, derived from measurements (three are those of functionals that match molecular beams, one of them RPBE), the mean absolute error was 0.41 eV (46% of the mean size) in rev-vdW-DF2, 0.50 (55%) in r²SCAN+rVV10, 0.35 (39%) in optB88-vdW and 0.16 (18%) in RPBE. On average rev-vdW-DF2 put the 7 from the gas 0.56 eV (77%) too low, the 5 splittings on the surface 0.29 eV (31%) too low and the 3 recombinations 0.28 eV (22%) too high. In rev-vdW-DF2, 29 differences between them of over 0.2 eV (0.87 on average) were 58% off, and 86% had the right sign. So rev-vdW-DF2 missed our pass mark (0.2 eV and 25%, with differences under 50% off and 85% right in sign). RPBE met it. Trends between faces are barely tested. No measured case had a halogen, a precursor or a large ligand, or was on Mo or a silicide.", "In all 26 whole reactions that were checked against tabulated enthalpies (of metal halides, carbonyls and RuO₄), all four methods put the way from the gaseous precursor to the film too far uphill, by a mean 1.6 to 1.9 eV a molecule (47% to 57% of the mean size). Their spread doesn't show this error, and how it's shared among the steps is unknown.", "A random 162 steps were searched again on PET-MAD alone, about three times as hard and from another seed. In rev-vdW-DF2 its top was over 0.1 eV lower (about 14% of a typical barrier) in 24, and that much higher in 11. Only 10 of the lower ones were converged saddles that lead to the products, and those were at most 0.5 eV lower.", "As a test of the program alone, VASP made r²SCAN+rVV10 single points on the same structures for 1099 steps of smaller fragments without spin. Its barriers differed from our DFT code's by a mean 0.004 eV (0.6% of their mean size), and by at most 0.03."], "outcome": "On the lowest proposed path DFT couldn't converge this step's saddle, so the barrier is only an estimate, which may be too high or too low. The top is no stationary point: DFT relaxed it with its reacting coordinates held where PET-MAD's path was highest, and with springs on any other bond within the adsorbate that was about to part. ", "reaction_energy_eV": {"rev-vdW-DF2": 0.48, "r²SCAN+rVV10": 0.47, "optB88-vdW": 0.49, "RPBE": 0.27, "range": "0.22 eV, 51% of their mean size (0.02 eV without RPBE)", "signs": "agree"}, "in_rev-vdW-DF2": {"apart": {"TiCp2*": "Ti to 2 Si and 3 Ti; C to 1 Ti (×6); H to 1 Ti", "H*": "H to 1 Si and 2 Ti", "Ti(Cp)*": "Ti to 2 Si and 3 Ti", "CpH*": "C to 1 Ti (×2); C to 2 Ti; C to 1 Si and 1 Ti"}, "at_the_top": {"bonds_to_the_slab_Å": {"Ti1–Si(s)": [2.51], "Ti1–Ti(s)": [2.81, 2.95], "C14–Si(s)": [2.1], "C16–Ti(s)": [2.46], "C18–Ti(s)": [2.37]}, "own_bonds_Å": {"Ti1–C2": 2.39, "Ti1–C4": 2.4, "C2–C4": 1.42, "Ti1–C6": 2.37, "C4–C6": 1.42, "Ti1–C8": 2.36, "C6–C8": 1.42, "Ti1–C10": 2.36, "C2–C10": 1.42, "C8–C10": 1.43, "Ti1–C14": 2.18, "C12–C14": 1.56, "Ti1–H15": 1.86, "C14–H15": 1.16, "C14–C16": 1.51, "C16–C18": 1.42, "C12–C20": 1.51, "C18–C20": 1.4}, "bader_charge_e": -0.25, "bader_charges_e": {"Ti1": 1.19, "C2": -0.15, "C4": -0.13, "C6": -0.16, "C8": -0.16, "C10": -0.19, "C12": 0.04, "C14": -0.56, "C16": -0.18, "C18": -0.15, "C20": -0.15}, "work_function_eV": {"clean": 4.58, "with_it": 3.97}, "d_band_centre_of_the_bonded_atoms_when_clean_eV": 1.03, "largest_move_of_a_slab_atom_Å": 0.22, "wavenumbers_cm-1": "45 58 77 80 100 130 138 161 186 223 265 294 303 307 365 460 558 580 591 672 725 752 760 768 771 792 819 823 826 847 859 886 903 963 970 992 1001 1038 1042 1051 1059 1067 1115 1125 1226 1239 1245 1338 1341 1358 1398 1411 1417 1426 1465 2275 2854 2954 3112 3113 3117 3118 3124 3138 3138 3145"}}, "notes": ["Whatever has over nine atoms other than H is in a wider cell than the rest. Each energy is taken against its own cell's clean slab."], "doubts": ["Some of these results are doubtful; see the notes after them."], "notes_on_the_results": {"doubts": ["TiCp2* moves an atom of the slab by 0.76 Å, so it doesn't simply lie on the face as that was cut.", "The minimum just before the top, with the reactants side by side, lies 0.28 eV below them apart, so the barrier from there is that much higher."]}, "run_times": ["a search for a fragment's poses with the learned potential PET-MAD (149 atoms): 1,267 s on 16 vCPUs (Intel Xeon).", "a search for a step's saddles with the learned potential PET-MAD (150 atoms): 6,350 s on 16 vCPUs (Intel Xeon).", "rev-vdW-DF2 search for a saddle and its ends in our DFT code, with the learned potential PET-MAD choosing the steps (150 atoms): 37,552 s on 16 vCPUs (Intel Xeon).", "rev-vdW-DF2 relaxation of a slab in our DFT code (128 atoms): 98 s on 16 vCPUs (AMD EPYC).", "rev-vdW-DF2 single point on a slab in our DFT code, with a search for lower electronic states, 3 runs (128 to 150 atoms): 168 to 1,325 s each on 16 vCPUs (AMD EPYC, Intel Xeon).", "r²SCAN+rVV10 single point on a slab in our DFT code, with a search for lower electronic states, 2 runs (128 to 150 atoms): 363 to 771 s each on 16 vCPUs (Intel Xeon).", "optB88-vdW single point on a slab in our DFT code, with a search for lower electronic states, 2 runs (128 to 150 atoms): 120 to 154 s each on 16 vCPUs (AMD EPYC, Intel Xeon).", "RPBE single point on a slab in our DFT code, with a search for lower electronic states, 2 runs (128 to 150 atoms): 49 to 165 s each on 16 vCPUs (AMD EPYC, Intel Xeon).", "searches for saddles and their ends with a learned potential, and not DFT (150 atoms): 34 s on one shared H100.", "rev-vdW-DF2 force constants of an adsorbate by finite differences in our DFT code, 2 runs (150 atoms): 1,977 to 7,416 s each on 16 vCPUs (AMD EPYC, Intel Xeon).", "a run of our DFT code that needed more memory, 2 runs (150 atoms): 481 to 1,840 s each on 16 vCPUs (AMD EPYC, Intel Xeon).", "rev-vdW-DF2 force constants of an adsorbate by finite differences in our DFT code, 2 runs (150 atoms): 990 to 1,559 s each on 32 vCPUs (AMD EPYC, Intel Xeon)."]}